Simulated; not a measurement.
{"formula": "SrPd2ZnAl", "space_group": "I-4m2", "property": "plasma frequency and Fermi velocity", "method": {"name": "r²SCAN", "program": "The DFT code and BoltzTraP2 26.3.1", "known_error": "In our tests on 28 metals, its plasma frequencies missed the measured ones by 13% in the median and were mostly too high, most of all in the magnets Fe and FeSn, at 1.7 and 2.6 times the measured."}, "notes": ["BoltzTraP2 interpolated the bands from 187 irreducible k-points. The sums over the Fermi surface are at 300 K, without spin–orbit coupling. The plasma frequency is Drude's, unscreened. All electrons are taken to have one mean free path λ, which isn't calculated. Correlations that make electrons heavier are left out."], "values": {"plasma_frequency_eV": 5.69, "rms_fermi_velocity_1e5_m_per_s": 8.11, "resistivity_times_mean_free_path_1e-16_ohm_m2": 13.1, "lowest_plasma_frequency_eV": 4.6, "highest_plasma_frequency_eV": 6.16, "resistivity_times_mean_free_path_along_best_axis_1e-16_ohm_m2": 11.2, "resistivity_times_mean_free_path_along_worst_axis_1e-16_ohm_m2": 19.9}, "structure": {"cell": {"a": 4.235, "c": 11.154}, "sites": [["Sr", "2a", 0, 0, 0], ["Pd", "4e", 0, 0, 0.3754], ["Zn", "2c", 0, 0.5, 0.25], ["Al", "2d", 0, 0.5, 0.75]], "relaxed_in": "r²SCAN", "starting_structure": "a calculated one from the Alexandria database"}, "ground_state": {"method": "r²SCAN", "program": "dft", "energy_above_hull_meV_per_atom": 68, "magnetic_order": "none"}, "notes_on_the_results": {"notes": ["The plasma frequency is 6.16 eV in the ab plane and 4.60 along c, with a root mean square of 5.69. On their own k-mesh, these sums have 0.38 states per eV and atom at the Fermi level.", "The resistivity times λ is 11.2 × 10⁻¹⁶ Ω m² in the ab plane and 19.9 along c, with a harmonic mean of 13.1."]}, "run_times": {"this_property": ["r²SCAN single point with band energies, 3 runs (5 atoms, 512 k-points): from 15 s (bands at 89 k-points) to 31 s (bands at 320 k-points) on 4 vCPUs (AMD EPYC), summing to 64 s.", "BoltzTraP2, band interpolation and Boltzmann transport, 2 runs (5 atoms, 5 bands): 10 s (89 irreducible k-points) and 11 s (187 irreducible k-points) on 4 vCPUs (Intel Xeon).", "Together these used 5.7 vCPU-minutes."]}}